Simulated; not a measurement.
{"formula": "YInO3", "space_group": "P6_3cm", "property": "band gap under pressure", "method": {"name": "r²SCAN, from cells of slightly less and more volume with the shape and atoms relaxed, at 0 K", "program": "dft", "known_error": "In our tests of r²SCAN on nine mostly stiff crystals without moments, the gap's dE/d ln V was on average 1.0 eV from the measured one and its dE/dP 7 meV per GPa, though a soft crystal's error per GPa can be many times that."}, "notes": ["The remaining notes are on the crystal's structure and ground state.", "The gap in r²SCAN is typically 20 to 30% too narrow, by our tests."], "caution": "The crystal's structure or ground state is in some doubt; see the notes after the results.", "values": {"gap_slope_with_pressure_meV_per_GPa": 23.4, "gap_slope_with_log_volume_eV": -3.71, "least_direct_gap_slope_with_log_volume_eV": -4.01, "hydrostatic_bulk_modulus_GPa": 158}, "structure": {"cell": {"a": 6.288, "c": 12.27}, "sites": [["Y", "2a", 0, 0, 0], ["Y", "4b", "1/3", "2/3", 0.0357], ["In", "6c", 0.3334, 0, 0.2703], ["O", "2a", 0, 0, 0.3023], ["O", "4b", "1/3", "2/3", 0.2422], ["O", "6c", 0.3059, 0, 0.0991], ["O", "6c", 0.3623, 0, 0.4397]], "relaxed_in": "r²SCAN", "starting_structure": "a measured one from the Crystallography Open Database"}, "ground_state": {"method": "r²SCAN", "program": "dft", "energy_above_hull_meV_per_atom": 4, "band_gap_eV": 2.64, "magnetic_order": "none"}, "notes_on_the_results": {"notes": ["With 2% less and more volume (steps of 0.02 in ln V), and the shape and atoms relaxed, the pressure changes by +3.30 and −3.03 GPa, which is a bulk modulus of 158 GPa. Each 1% of volume changes a by 0.36% and c by 0.27%.", "The r²SCAN gap changes by +74 meV when squeezed and by −74 meV when stretched, so dE/d ln V is −3.71 eV and dE/dP is 23.4 meV per GPa.", "The least direct gap changes by +80 meV when squeezed and by −80 meV when stretched, so its dE/d ln V is −4.01 eV and its dE/dP is 25.3 meV per GPa.", "The remaining notes are on the crystal's structure and ground state.", "Learned potentials relaxed some other structures of this formula and put them higher, and DFT didn't calculate them, so one may still be lower."]}, "run_times": {"this_property": ["r²SCAN relaxation in a fixed cell, 5 runs (30 atoms, 108 k-points): from 24 s (2 steps) to 88 s (5 steps) on 16 vCPUs, summing to 4.2 min.", "r²SCAN single point with band energies, 3 runs (30 atoms, 32 k-points, bands at 36 k-points): 22 to 29 s each on 16 vCPUs (AMD EPYC), summing to 73 s.", "Together these used 87 vCPU-minutes."]}}